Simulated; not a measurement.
{"material": "amorphous SiO₂/largely crystalline HfO₂ with an oxide layer of 50% Nb and 50% P", "family": "dipole layers between amorphous silica and largely crystalline hafnia", "design": {"dopant": "P", "codopant": "Nb", "share": 50}, "added_cations_1e14_per_cm2": {"Nb": 3.63, "P": 3.63}, "method": "Learned potentials made this structure. NEP89 quenched the two films, and PET-MAD relaxed them, and then, with every mass set to 25 u, melted the middle of the stack at 5000 K, held it at 3200 K for 4.5 ps, cooled it to 1400 K in 9 ps and then to 100 K, and relaxed it. r²SCAN at 500 eV (PAW, Γ point, dipole correction) then relaxed it for up to 12 steps, towards 0.12 eV/Å. Atoms tagged 0 stayed where the potentials put them, and those tagged 2 moved as one body. The undoped stacks' and crystalline oxides' values were calculated beforehand in the DFT code, with the same PAW files. A threshold shift is the vacuum step of a blank, which is the same stack with a layer of HfO₂, less this stack's. In trials with P alone, no chain of bonds joined the silica to the hafnia in 3 of 16 cells. The shift of such a cell is that of two separate faces with the oxide between them, and not of a bonded gate stack.", "check_against_measurements": "This method missed its check: for six elements, differences between mean shifts were 0.32 V off, where 0.25 was allowed and predicting no change gives 0.44. That supports a large change's direction, and not its size. The other quantities are unchecked. No measured shift was compared for Nb. No measured shift was compared for P.", "limits": "There is no silicon channel, gate metal or fixed charge, and the layer was put at the interface by hand. The potentials have no explicit long-range electrostatics. PET-MAD's energies favour large dipoles more than r²SCAN's do, so it probably exaggerates differences between layers. The slab's free faces can set its gap. The melt's height is fixed by an assumed volume for each oxide, which the added thickness mostly repeats.", "note": "This is one small glass. Its step scatters from glass to glass by 0.6 to 1.2 V, depending on the layer, so only the mean of many is a prediction. A state's shares are as the DFT code divides it among the atoms, and another division would give other shares.", "zero_of_the_shifts": "The blank only adds HfO₂ to HfO₂, which should shift nothing, yet its vacuum step lies 0.26 ± 0.05 V from that of the stack with no layer, for an unknown cause. So the zero of these shifts is unsure by about that much, and those from the blank were mostly more negative than the measured ones.", "threshold_shift_of_all_cells_V": {"mean": -0.368, "standard_error": 0.099, "cells": 125, "mean_from_the_stack_with_no_layer": -0.098}, "r2SCAN": {"vacuum_step_hafnia_less_silica_eV": -1.696, "slab_gap_eV": 2.809, "highest_filled_state_shares": {"Si": 0.04, "O": 0.95, "Hf": 0.0, "P": 0.0, "Nb": 0.0}, "lowest_empty_state_shares": {"Si": 0.01, "O": 0.3, "Hf": 0.01, "P": 0.01, "Nb": 0.67}, "threshold_shift_V": -0.216, "largest_force_left_eV_per_angstrom": 0.368, "dopants": {"Nb": {"effective_coordination_number": 4.55, "oxygen_bond_angstrom": 1.895, "share_of_its_oxygens_on_Si": 0.24, "share_of_its_oxygens_on_Hf": 0.35}, "P": {"effective_coordination_number": 3.97, "oxygen_bond_angstrom": 1.531, "share_of_its_oxygens_on_Si": 0.25, "share_of_its_oxygens_on_Hf": 0.44}}, "Si_O_Si_bridges": 44, "oxygens_on_one_Si": 9, "O_O_bonds": 0}, "structure_from_the_learned_potentials": {"cell_angstrom": [10.5, 10.5, 30.0], "elements": "Si Si O O O O Si Si O Si Si Si O O Si O O O O O Si Si Si O Si Si O O Si Si O Si O O O O O Si Si O O O O O O O O O O O Si O Si O O O Si O O O Si O O O O O O O O Si Si O O O O O O O O Hf Hf O Hf Hf O O Hf O O Hf Hf O O O Hf O O O O O O O Hf O O Hf Hf Hf Hf O O Hf Hf O O O Hf Hf O O O O O O Hf O O Hf Hf O O O O Hf O O Hf O O O Hf O Hf O O O O O O O P Nb O O P Nb Nb O O P O O O O P O O O O O Nb O", "tags": "0101000101110111110101010110000011101111000110111011010110100001100110101222221122222221122112121212111111122221122122211121221212122111112211111111111111111111111111111111", "positions_angstrom": [[0.085, 1.847, 6.233], [1.094, 8.192, 9.245], [5.733, 1.923, 8.896], [1.77, 2.813, 11.09], [9.48, 2.924, 5.602], [9.494, 8.159, 6.173], [8.336, 3.964, 6.229], [9.235, 7.238, 14.109], [6.788, 7.422, 5.944], [3.316, 3.145, 11.276], [6.944, 2.066, 9.963], [3.904, 0.501, 12.862], [6.843, 3.628, 5.654], [2.274, 7.213, 11.703], [3.115, 8.469, 11.048], [2.188, 5.775, 13.901], [4.573, 6.892, 12.67], [8.055, 7.553, 13.066], [8.656, 5.58, 6.125], [8.519, 4.53, 12.689], [0.212, 9.227, 6.524], [0.376, 3.562, 11.292], [4.4, 2.756, 8.501], [10.181, 2.69, 12.476], [8.275, 7.118, 6.605], [8.799, 7.196, 9.698], [1.776, 9.16, 10.348], [4.267, 8.167, 5.162], [3.259, 9.254, 5.912], [3.869, 7.798, 8.28], [1.657, 8.867, 5.801], [5.261, 3.991, 5.915], [3.876, 0.876, 16.621], [8.106, 5.99, 10.529], [0.078, 7.045, 13.278], [4.216, 2.88, 5.29], [3.574, 9.636, 12.086], [6.586, 0.13, 12.404], [7.528, 4.789, 11.437], [3.816, 3.442, 9.789], [1.594, 2.156, 5.684], [10.28, 0.24, 6.037], [2.362, 7.375, 8.708], [4.284, 8.133, 9.879], [9.988, 9.945, 17.965], [8.092, 7.309, 8.225], [8.347, 1.574, 9.308], [3.945, 1.828, 11.935], [7.205, 3.595, 10.414], [3.715, 9.208, 7.483], [9.277, 3.402, 13.613], [8.573, 8.526, 10.603], [5.203, 6.975, 5.841], [8.134, 2.39, 14.224], [8.313, 3.641, 7.81], [6.284, 9.159, 11.721], [7.827, 8.742, 12.006], [0.012, 2.103, 7.835], [10.416, 7.107, 9.591], [4.516, 6.73, 7.281], [3.172, 1.799, 5.961], [5.078, 5.465, 5.216], [3.427, 1.845, 7.572], [0.716, 5.074, 11.743], [10.007, 3.573, 9.924], [3.462, 0.288, 5.405], [4.916, 3.97, 7.528], [5.42, 0.43, 13.486], [6.604, 1.288, 11.313], [9.313, 2.744, 8.703], [1.355, 6.276, 12.614], [0.502, 9.185, 8.143], [9.38, 7.356, 19.714], [4.264, 4.224, 23.025], [1.787, 2.469, 24.783], [4.596, 5.974, 24.837], [9.846, 2.466, 24.838], [1.788, 5.971, 24.784], [8.994, 5.447, 17.393], [7.247, 7.763, 20.616], [3.153, 9.471, 23.31], [7.036, 9.472, 24.782], [5.741, 7.72, 24.412], [0.49, 4.216, 24.413], [4.264, 0.722, 23.026], [1.736, 7.721, 22.824], [0.489, 7.717, 24.411], [1.707, 5.439, 16.472], [4.971, 0.798, 18.878], [0.492, 0.717, 24.413], [8.404, 9.47, 23.31], [0.251, 0.751, 15.104], [1.881, 7.485, 19.592], [9.516, 0.718, 23.025], [1.856, 9.213, 18.442], [6.986, 7.717, 22.824], [6.126, 1.82, 16.909], [1.787, 9.469, 24.783], [5.764, 9.845, 16.906], [7.038, 5.972, 24.784], [4.276, 4.575, 16.777], [0.579, 9.553, 20.294], [6.418, 4.401, 20.752], [2.677, 2.563, 21.167], [7.55, 0.919, 19.659], [0.453, 7.614, 20.938], [9.344, 5.262, 19.578], [3.153, 5.973, 23.31], [5.739, 0.72, 24.412], [4.595, 9.47, 24.837], [7.034, 2.469, 24.782], [5.373, 7.911, 17.388], [9.34, 0.161, 19.808], [9.847, 5.968, 24.835], [1.736, 4.22, 22.827], [3.835, 8.76, 18.538], [8.403, 2.467, 23.311], [8.404, 5.968, 23.31], [4.593, 2.473, 24.838], [3.037, 9.504, 21.204], [6.764, 7.915, 18.738], [8.059, 5.921, 21.232], [9.514, 4.216, 23.026], [5.653, 2.591, 21.145], [3.154, 2.472, 23.31], [6.986, 0.719, 22.826], [2.161, 0.579, 18.783], [5.738, 4.221, 24.414], [0.379, 3.995, 16.789], [6.984, 4.222, 22.827], [5.614, 6.407, 20.79], [1.736, 0.722, 22.825], [9.515, 7.719, 23.023], [4.027, 7.718, 20.392], [0.497, 4.252, 18.88], [3.055, 5.942, 21.22], [5.959, 0.703, 20.694], [1.689, 2.535, 16.425], [4.265, 7.722, 23.023], [9.846, 9.468, 24.837], [1.825, 0.787, 20.712], [8.097, 3.805, 19.934], [1.919, 4.388, 20.569], [8.47, 9.404, 21.205], [8.149, 0.324, 15.993], [5.619, 9.122, 20.85], [3.194, 4.213, 19.001], [1.592, 9.605, 16.454], [5.695, 4.316, 18.81], [10.486, 1.572, 20.492], [4.758, 5.443, 12.788], [9.79, 10.022, 16.081], [4.322, 6.382, 18.492], [4.703, 4.901, 14.24], [4.376, 4.839, 18.285], [2.133, 0.865, 15.786], [7.816, 2.278, 16.094], [3.953, 7.33, 15.888], [7.306, 4.21, 16.057], [5.197, 0.676, 17.389], [2.843, 0.765, 14.062], [9.25, 2.558, 17.137], [8.656, 6.023, 15.016], [8.125, 10.179, 12.813], [7.888, 5.602, 16.298], [6.777, 6.59, 16.51], [0.285, 5.579, 21.034], [9.512, 8.397, 15.211], [10.139, 3.92, 14.875], [3.678, 4.532, 12.041], [3.278, 5.72, 15.45], [6.102, 5.005, 12.158]]}, "structure_after_r2SCAN": {"cell_angstrom": [10.5, 10.5, 30.0], "elements": "Si Si O O O O Si Si O Si Si Si O O Si O O O O O Si Si Si O Si Si O O Si Si O Si O O O O O Si Si O O O O O O O O O O O Si O Si O O O Si O O O Si O O O O O O O O Si Si O O O O O O O O Hf Hf O Hf Hf O O Hf O O Hf Hf O O O Hf O O O O O O O Hf O O Hf Hf Hf Hf O O Hf Hf O O O Hf Hf O O O O O O Hf O O Hf Hf O O O O Hf O O Hf O O O Hf O Hf O O O O O O O P Nb O O P Nb Nb O O P O O O O P O O O O O Nb O", "tags": "0101000101110111110101010110000011101111000110111011010110100001100110101222221122222221122112121212111111122221122122211121221212122111112211111111111111111111111111111111", "positions_angstrom": [[0.085, 1.847, 6.233], [1.15, 8.252, 9.278], [5.733, 1.923, 8.896], [1.682, 2.839, 11.221], [9.48, 2.924, 5.602], [9.494, 8.159, 6.173], [8.336, 3.964, 6.229], [8.941, 7.298, 14.021], [6.788, 7.422, 5.944], [3.243, 3.115, 11.259], [6.914, 2.178, 9.973], [3.816, 0.465, 12.822], [6.843, 3.628, 5.654], [1.953, 7.221, 11.614], [3.184, 8.291, 11.139], [1.993, 5.849, 13.824], [4.243, 7.04, 12.182], [7.787, 7.65, 12.958], [8.656, 5.58, 6.125], [8.254, 4.523, 12.683], [0.212, 9.227, 6.524], [0.252, 3.539, 11.326], [4.4, 2.756, 8.501], [9.964, 2.69, 12.465], [8.275, 7.118, 6.605], [8.818, 7.274, 9.687], [1.935, 9.179, 10.335], [4.267, 8.167, 5.162], [3.259, 9.254, 5.912], [3.869, 7.798, 8.28], [1.657, 8.867, 5.801], [5.261, 3.991, 5.915], [3.6, 0.904, 16.621], [8.156, 6.068, 10.539], [-0.201, 7.053, 13.24], [4.216, 2.88, 5.29], [3.514, 9.532, 12.205], [6.522, 0.288, 12.383], [7.407, 4.915, 11.364], [3.724, 3.41, 9.769], [1.594, 2.156, 5.684], [10.28, 0.24, 6.037], [2.362, 7.375, 8.708], [4.313, 8.07, 9.86], [9.813, 9.848, 17.856], [8.092, 7.309, 8.225], [8.32, 1.634, 9.374], [3.866, 1.756, 11.837], [7.059, 3.752, 10.319], [3.715, 9.208, 7.483], [9.058, 3.424, 13.588], [8.525, 8.621, 10.556], [5.203, 6.975, 5.841], [7.933, 2.417, 14.249], [8.313, 3.641, 7.81], [6.21, 9.398, 11.537], [7.706, 8.876, 11.904], [0.012, 2.103, 7.835], [10.427, 7.2, 9.633], [4.516, 6.73, 7.281], [3.172, 1.799, 5.961], [5.078, 5.465, 5.216], [3.427, 1.845, 7.572], [0.477, 5.055, 11.789], [9.986, 3.58, 9.912], [3.462, 0.288, 5.405], [4.916, 3.97, 7.528], [5.332, 0.478, 13.467], [6.608, 1.552, 11.418], [9.313, 2.744, 8.703], [1.082, 6.314, 12.57], [0.502, 9.185, 8.143], [9.037, 7.441, 19.818], [3.806, 4.214, 22.996], [1.329, 2.458, 24.754], [4.138, 5.963, 24.808], [9.388, 2.456, 24.808], [1.329, 5.961, 24.755], [8.676, 5.616, 17.324], [6.872, 7.734, 20.607], [2.695, 9.46, 23.281], [6.578, 9.462, 24.752], [5.283, 7.709, 24.382], [0.031, 4.206, 24.384], [3.805, 0.711, 22.997], [1.278, 7.711, 22.795], [0.03, 7.707, 24.382], [1.43, 5.578, 16.4], [4.685, 0.804, 18.864], [0.034, 0.706, 24.384], [7.946, 9.459, 23.281], [0.039, 0.847, 15.012], [1.5, 7.462, 19.298], [9.058, 0.708, 22.996], [1.558, 9.242, 18.293], [6.528, 7.707, 22.795], [5.843, 1.875, 16.885], [1.329, 9.459, 24.754], [5.522, 9.901, 16.885], [6.58, 5.962, 24.755], [3.96, 4.614, 16.675], [0.194, 9.495, 20.338], [6.096, 4.364, 20.662], [2.225, 2.558, 21.119], [7.285, 0.856, 19.313], [0.346, 7.54, 20.862], [8.991, 5.358, 19.495], [2.694, 5.963, 23.281], [5.28, 0.709, 24.383], [4.137, 9.46, 24.808], [6.576, 2.459, 24.753], [5.092, 7.979, 17.327], [8.992, -0.009, 19.665], [9.388, 5.957, 24.806], [1.278, 4.21, 22.798], [3.545, 8.797, 18.461], [7.945, 2.457, 23.282], [7.945, 5.958, 23.281], [4.135, 2.463, 24.809], [2.574, 9.364, 21.166], [6.447, 7.88, 18.714], [7.66, 5.886, 21.185], [9.056, 4.205, 22.997], [5.525, 2.491, 21.031], [2.695, 2.462, 23.281], [6.528, 0.709, 22.797], [1.839, 0.567, 18.787], [5.28, 4.211, 24.384], [0.164, 4.067, 16.707], [6.525, 4.211, 22.798], [5.21, 6.374, 20.742], [1.278, 0.712, 22.796], [9.056, 7.708, 22.994], [3.685, 7.728, 20.297], [0.161, 4.313, 18.796], [2.501, 6.058, 21.159], [5.855, 0.601, 20.575], [1.49, 2.641, 16.326], [3.806, 7.712, 22.994], [9.388, 9.457, 24.808], [1.38, 0.749, 20.681], [7.761, 3.875, 19.766], [1.519, 4.374, 20.469], [7.851, 9.553, 21.143], [7.968, 0.405, 16.02], [5.214, 9.092, 20.764], [2.849, 4.29, 18.935], [1.377, 9.701, 16.312], [5.332, 4.303, 18.738], [10.051, 1.471, 20.343], [4.582, 5.643, 12.586], [9.589, 10.076, 15.972], [4.027, 6.414, 18.39], [4.592, 5.411, 14.091], [4.045, 4.875, 18.198], [1.918, 0.964, 15.661], [7.564, 2.357, 16.111], [3.622, 7.49, 15.83], [7.027, 4.286, 16.009], [4.932, 0.726, 17.379], [2.738, 0.858, 13.991], [9.014, 2.69, 17.103], [8.346, 6.088, 14.921], [8.027, 10.251, 12.806], [7.588, 5.691, 16.215], [6.464, 6.678, 16.393], [-0.107, 5.543, 20.969], [9.24, 8.469, 15.104], [9.926, 4.005, 14.818], [3.632, 4.509, 12.035], [3.021, 5.856, 15.401], [5.966, 5.359, 11.982]]}, "run_times": ["melt and quench of 2 cells with the learned potential PET-MAD, 64 runs (172 atoms): 2,159 to 6,848 s each on 4 vCPUs (AMD EPYC, Intel Xeon).", "r²SCAN relaxation, 127 runs (172 atoms): 137 to 785 s each on 16 vCPUs (AMD EPYC, Intel Xeon).", "HSE06 single point, 4 runs (172 atoms): 536 to 922 s each on 16 vCPUs (AMD EPYC, Intel Xeon)."]}